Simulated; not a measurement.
{"formula": "RbLiPaSe3", "space_group": "Cmcm", "property": "refractive index and optical absorption", "method": {"name": "r²SCAN+rVV10 by independent particles, moved to HSE06's gap, without excitons, local fields, phonons or spin–orbit coupling", "program": "dft", "known_error": "We have no test on magnets, and in our tests on 54 other crystals with direct gaps over 1.2 eV, it missed the refractive index measured below the gap by 3% on average."}, "notes": ["Spin–orbit coupling, which is left out, splits a partly filled f shell, and may change the gap and this spectrum markedly.", "The onsets share the error of HSE06's gap. We have no test on such magnets, and in our tests on four magnetic dioxides of actinides HSE06 missed the measured gap by 0.3 eV on average.", "The remaining notes are on the crystal's structure and ground state.", "Few compounds of Pa have been made, so a missing competing phase is likelier than usual.", "A partly filled 5f shell has several states in r²SCAN, and a calculation can end in one that is up to 0.1 eV per atom above the lowest, with another gap and another ranking of the magnetic orders.", "r²SCAN puts the filled 5f levels of protactinium too high and the empty ones too low, so the real gap may be much wider than r²SCAN's.", "With spin–orbit coupling a gap in r²SCAN+rVV10 is usually too narrow, so it needn't be nearer the real one than the gap without.", "r²SCAN+rVV10 can choose the wrong magnetic order, or give one to a crystal that really has none."], "caution": "Some of these results are doubtful; see the notes after them.", "structure": {"cell": {"a": 4.272, "b": 14.549, "c": 11.038}, "sites": [["Rb", "4c", 0, 0.259, 0.25], ["Li", "4c", 0, 0.5389, 0.25], ["Pa", "4a", 0, 0, 0], ["Se", "4c", 0, 0.9448, 0.25], ["Se", "8f", 0, 0.374, 0.5525]], "relaxed_in": "r²SCAN+rVV10", "starting_structure": "a calculated one from the Open Quantum Materials Database"}, "values": {"refractive_index_at_long_wavelengths": 2.18, "electronic_permittivity": 4.74, "refractive_index_at_589_nm": 2.27, "refractive_index_at_589_nm_by_polarisation": {"along a": 2.36, "along b": 2.15, "along c": 2.3}, "birefringence_at_long_wavelengths": 0.172, "birefringence_at_589_nm": 0.21, "abbe_number": null, "onset_of_direct_absorption_at_1_per_μm_eV": 2.64, "onset_above_band_gap_eV": 0.23, "onset_of_direct_absorption_at_10_per_μm_eV": 4.5, "direct_absorption_at_589_nm_per_μm": 0, "efficiency_of_an_ideal_solar_cell_0.5_μm_thick_by_direct_absorption_percent": 8.9}, "ground_state": {"method": "r²SCAN+rVV10", "program": "dft", "energy_above_hull_meV_per_atom": 0, "magnetic_order": "antiferromagnetic"}, "notes_on_the_results": {"notes": ["Every transition is moved up by 1.54 eV, which makes the least direct gap 2.42 eV, as in HSE06. That is also its band gap, to within 0.02 eV.", "The transition across r²SCAN+rVV10's least direct gap is forbidden or nearly so: its Kane energy 2|p|²/m is under 0.01 eV. The first transition at that point whose mean Kane energy is 1 eV or more lies 3.00 eV higher.", "Some polarisation reaches 1 per μm at 2.43 eV, and at 2.92 eV all of them do, a spread of 0.49 eV. By axis, it is first reached at 2.47 eV along a, 2.81 eV along b and 2.43 eV along c. In between, the strongest absorption falls back to 0.69 per μm, at 2.58 eV.", "Up to 9 eV, the mean ε₂, smoothed by 0.1 eV, has peaks of 0.36 at 3.0 eV, 0.26 at 3.7 eV, 7.4 at 5.2 eV and 6.6 at 6.7 eV.", "The mean index rises by 0.0817 from 656 to 486 nm, for an Abbe number of 15.6, which doesn't count, since the crystal absorbs at or near those wavelengths.", "Sunlight (AM1.5G) offers 7.4 mA/cm² above the band gap of 2.41 eV, of which a film 500 nm thick on a mirror, with no reflection at its front, absorbs 4.6. With only the radiative loss of a perfect absorber with that gap, a film's efficiency would be 8.9%. That is as uncertain as the absorption near the edge.", "The shift exceeds the gap that it corrects, so the strength of the absorption near the edge is uncertain. Where that absorption is strong, the index is uncertain too, even at long wavelengths. In a magnet one shift for all transitions is crude, and those within an ion's own shell, which colour many such crystals, are missing. With Pa, spin–orbit coupling could lower the edge by anything from almost nothing to about 1.2 eV, and no value from this spectrum is corrected for that. If p, d or f levels of Pa form a band edge, spin–orbit coupling mixes them, which can brighten a weak or forbidden transition, though not one that parity forbids, and can shrink the spread between polarisations. r²SCAN+rVV10 misplaces the f levels of Pa, so the transitions from or to them are unreliable.", "The remaining notes are on the crystal's structure and ground state.", "The ground state's moments on protactinium are the spins alone, without the orbital moments that spin–orbit coupling brings. The real moments on protactinium, and their order, may be quite different, or they may vanish.", "The ground state's band edges weren't searched for again with spin–orbit coupling, so its gap with that may be too wide."]}, "run_times": {"this_property": ["HSE06 single point with band energies, 2 runs (24 atoms, 12 k-points, bands at 7 k-points, spin-polarised): 10 to 14 min each on 32 vCPUs (Intel Xeon).", "PBEsol+U single point, with its SCF unconverged (24 atoms, 4 k-points, spin-polarised): 2.2 min on 4 vCPUs (Intel Xeon).", "PBEsol+U single point, 2 runs (24 atoms, 4 k-points, spin-polarised): 28 s to 8.3 min each on 4 vCPUs (Intel Xeon).", "PBEsol+U search for the lowest filling of the orbitals (24 atoms, 4 k-points, spin-polarised, light settings): 6.9 min on 4 vCPUs (Intel Xeon).", "r²SCAN+rVV10 single point with independent-particle optics, 2 runs (24 atoms, 72 k-points, spin-polarised): 1.9 min (1 k-point for the optics, 86 empty bands) and 2.5 h (169 empty bands, k·p interpolation between the k-points) on 16 vCPUs (Intel Xeon).", "Together these used 54 vCPU-hours."]}}